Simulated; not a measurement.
{"formula": "HfZn2Al", "space_group": "P4/mmm", "property": "electric field gradients and quadrupole couplings", "method": {"name": "r²SCAN", "program": "dft", "known_error": "In our tests on 74 crystals, 83 quadrupole couplings of various elements lay typically 10% from the measured ones, and within 25% four times in five, though small ones can be far off."}, "notes": ["The gradients are for atoms at rest. Vzz is the tensor's principal value of largest size. A coupling is the size of eQVzz/h, for the isotope's tabulated quadrupole moment Q (Stone, IAEA, INDC(NDS)-0833, 2021).", "Spin–orbit coupling is left out, which can move the gradients at and beside Hf. In our tests it moved some heavy elements' by next to nothing, and Bi's in Bi₂Se₃ by over half."], "caution": "Some of these results are doubtful; see the notes after them.", "values": {"sites": {"Hf": {"Vzz_1e21_V_per_m2": -0.94, "asymmetry": 0.0, "isotope": "177Hf", "quadrupole_coupling_size_MHz": 76.9, "highest_NQR_line_MHz": 16.5}, "Zn": {"Vzz_1e21_V_per_m2": 4.88, "asymmetry": 0.28, "isotope": "67Zn", "quadrupole_coupling_size_MHz": 14.4, "highest_NQR_line_MHz": 4.25}, "Al": {"Vzz_1e21_V_per_m2": 3.21, "asymmetry": 0.0, "Vzz_axis": "along c", "isotope": "27Al", "quadrupole_coupling_size_MHz": 11.4, "highest_NQR_line_MHz": 3.41}}}, "structure": {"cell": {"a": 3.996, "c": 4.037}, "sites": [["Hf", "1a", 0, 0, 0], ["Zn", "2e", 0, 0.5, 0.5], ["Al", "1c", 0.5, 0.5, 0]], "relaxed_in": "r²SCAN", "starting_structure": "a calculated one, made by putting other elements into a structure from the Materials Project or the Crystallography Open Database and relaxing it with the learned potential PET-OMat"}, "ground_state": {"method": "r²SCAN", "program": "dft", "energy_above_hull_meV_per_atom": 0, "magnetic_order": "none"}, "notes_on_the_results": {"notes": ["By Löwdin's projections, Al's p orbital along the axis of Vzz holds 0.86 electrons, and the two across it 0.98 each on average. These counts move charge from anions to cations, so they compare only between sites with like neighbours, and to about 0.03 electron. In our tests an imbalance of under 0.2 electron followed the gradient poorly.", "At Hf and Zn, a coarser mesh of k-points may change the gradient by up to a quarter, or by 0.04 × 10²¹ V/m² where it is small."]}, "run_times": {"this_property": ["r²SCAN single point with electric field gradients (4 atoms, 14,896 k-points): 8 s on 16 vCPUs (AMD EPYC).", "r²SCAN single point with electric field gradients (4 atoms, 6,144 k-points): 23 s on 4 vCPUs (AMD EPYC).", "r²SCAN single point (4 atoms, 3,168 k-points): 10 s on 4 vCPUs (AMD EPYC).", "Together these used 4.3 vCPU-minutes."]}}